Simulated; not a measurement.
{"title": "A matched pair for the selective deposition of Ru: Ru(tmm)(CO)₃, with Si(nPr)(OMe)₃ as the inhibitor, on Ru(0001) and on TiO₂", "precursor": "Ru(tmm)(CO)₃ [tricarbonyl(trimethylenemethane)ruthenium]", "inhibitor": "Si(nPr)(OMe)₃ [trimethoxy(propyl)silane]", "co-reactant": "H₂ [hydrogen]", "series": ["Selective deposition: Ru(tmm)(CO)₃ [tricarbonyl(trimethylenemethane)ruthenium], after each inhibitor, on two surfaces. The first is bare Ru(0001), and the second is amorphous TiO₂ with 4.1 OH per nm²", "Selective deposition: Ru(tmm)(CO)₃ [tricarbonyl(trimethylenemethane)ruthenium], after Si(nPr)(OMe)₃ [trimethoxy(propyl)silane], on two surfaces. The first is bare Ru(0001), and the second is each member in turn"], "method": "Plane-wave PAW DFT, on periodic slabs. Learned potentials quenched any glass and proposed the poses and paths, and r²SCAN+rVV10 refined the lowest, so it gives the structures, bond lengths and charges. The other functionals' energies are single points on those structures, with hybrids only where the slab has a gap. A lower pose or path may exist, and only a few sorts of first reaction were searched. On a layer those were up to three sorts at what is left of the surface, and one attack on the inhibitor.", "known_errors": "Such calculations failed our test of whether they predict a measured selectivity. A kinetic rule, which we fixed beforehand, turned their energies into a call of growth on one surface, on the other, or with no selectivity. It was right for 22 of 50 published cases (44%), where always saying “no selectivity” is right for 25. Of the 25 selective cases it got 6 and had 3 backwards, and it called 9 of the other 25 selective. Where all the functionals agreed it was right for 19 of 38. On 24 further cases it got 11, as does that same guess. This tests the slabs, the energies and that rule together, and says nothing of any one energy's accuracy. The simpler comparisons of rates that are given here weren't tested themselves, and neither they nor the methods' agreement should be read as a forecast of whether or where a film grows. Each surface is one small, ideal patch, which is taken to stay as it is. A rate is that of the most reactive site that was found, however scarce, so a face with few such sites can seem as reactive as one with many. Steps, grain boundaries, dirt, later reactions, the precursor's decomposition in the gas and the growth of nuclei are left out, so a ratio of first steps' rates isn't a film's selectivity. This method's transition states missed our check against measurements: r²SCAN+rVV10 put 18 of 19, mostly of small molecules on silicon and metals, lower against the gas than experiments do, and was off by 0.38 eV on average (76% of their mean size, or 3.7 decades in a rate at 250 °C), and rev-vdW-DF2 by 0.30 eV (59%). A second check judged r²SCAN+rVV10's mean errors by pass marks that we fixed beforehand. Its measurements are mostly of small molecules, and its desorptions mostly of weakly bound ones, near 200 K. The 55 free-energy barriers to desorption from metals were 22% off, mostly too high, which passes, but is no better than guessing one value for all (rev-vdW-DF2 was 30% off, mostly too low, and misses). Without Au and Ag r²SCAN+rVV10's error is 32%, which would miss. The 31 on bare oxides and graphite were 18% off, which passes (rev-vdW-DF2 was 29% off, and misses). The 20 prefactors of desorption were 1.5 decades off, mostly too high, which only just passes, but is no better than guessing one value for all. The 16 free-energy barriers to a first reaction on metals were 26% off, mostly too low, which misses (rev-vdW-DF2 was 26% off, mostly too low, and misses). The 14 free-energy barriers to a layer's decomposition on metals were 51% off, mostly too high, which misses, and is no better than guessing one value for all (rev-vdW-DF2 was 50% off, and misses). The worst was four times too high, in a perfect layer that left its fragments no free site, and 3 more layers gave no value. The 10 chances that a precursor reacts at a collision were 4.2 decades off, too high in 8, which misses, and is no better than guessing one value for all (rev-vdW-DF2 was 4.0 decades off, too high in 8, and misses). About half of those references are our estimates from the dose that saturates a face, whereas the calculation is for its best site. The 12 chances that H₂ or CH₄ reacts at a collision with a metal were 1.6 decades off, too high in 12, which passes (rev-vdW-DF2 was 1.0 decades off, too high in 10, and passes). The 43 full layers' densities were 27% off, which misses. On metals the outcome was right for 42 of 43 molecules that react on heating, and 18 of 27 that leave whole, which misses. Another 5 of its slowest cases hadn't ended. No rate was checked for a precursor of Mo, Ru or Hf, on a native oxide, or for any precursor on a layer.", "definitions": "Energies are electronic ones, in eV, with no zero-point term. A binding energy, a top and a reaction energy count from the surface and the molecule apart, and are negative where they lie lower. A reaction's top is its highest saddle, or what stands in for one, and its products may lie higher still. Its barrier is that top above the whole molecule's bound state, as it's given. No barrier was searched between that state and the gas or a path's start, so the desorption barrier is taken as the binding's size. A reaction's values are those of the site where its path was followed, and its product may lie lower at another. A table of the fastest reaction's rates takes each method's own fastest at each temperature. But on a layer each reaction's way in from the gas was followed too, and gives the top where it's the harder step. A layer's loss counts from the intact layer, with any co-reactant apart. It's that of one of the better-held molecules, so a weaker one may go sooner, and the last ones later. A method that has no value for it is given r²SCAN+rVV10's in the fates. Those and the uptakes are a freshly dosed layer's, before any co-reactant. A star marks what is bound to the surface, and ·H a molecule or ligand that has taken up a hydrogen.", "rates": {"about": "Rates are by transition-state theory, from each named method's energies on r²SCAN+rVV10's structures, with a value for each temperature. The spread is the range of the methods' logarithms. rev-vdW-DF2 and optB88-vdW are close kin, so their agreement shows little. Gases are ideal, with their translation, rigid rotation, symmetry number and spin. Calculated vibrations are r²SCAN+rVV10's harmonic ones, of the whole molecule and of the surface's light atoms that it engages. A small imaginary one counts as real, and any under 50 cm⁻¹ is raised to that. Estimated vibrations come from a rule of ours, which turns a gas's rigid motions into soft vibrations and is fitted to calculated ones, so their prefactors are only typical ones. On 919 calculated states, most of them outside that fit, it misses the free energy's thermal part by 12% on average (about 13-fold in a rate at 280 °C), and by far more with bulky ligands, so it's shifted to match a like calculated state where there is one. For a bulky precursor that is bonded or reacting on an insulator's layer, that shift instead comes from fits of ours to how tightly its structure is held, made on about 4,000 calculated states. With each face left out in turn, they miss those states' thermal part by 5% on average (about threefold in a rate at 250 °C). They're less sure in the most crowded states, and at a top that is no saddle. On a conductor's layer the same fits are used, and are less sure, since they were made on insulators. They're corrected there by half of their mean miss on the clean face, for that precursor or else for others. Every site is taken to cover 0.2 nm², to match the calculated one, to ignore its neighbours and to trap each molecule that strikes it while it's empty. Desorption follows from that by detailed balance. “At once” marks a constant over kT/h, about 10¹³ s⁻¹, where this theory fails and no spread is given. A reaction's rate is how fast an unreacted site is converted for good, if that were its only reaction. A product can fall back until its by-product leaves, or until a further step uses it up, which is assumed to take a second. Only the time that a site spends unreacted is counted, so a rate can exceed that step's. A reaction with no barrier, whose product lies below the bound molecule, is taken straight from the gas, with no wait as that molecule, so its rate is an upper limit. A layer's group that leaves as a molecule counts as lost only once it's in the gas. An H atom that splits off an arriving molecule on a metal is assumed not to return. The rate includes the wait for a molecule, so it can't exceed the collisions, and methods that all reach that limit may still differ on the barrier. Tunnelling, other conformers and a weakly bound molecule's free gliding are left out, so the spread isn't the whole error. These are single steps on an ideal face, and not rates of growth.", "celsius": [150, 250, 350], "pressures_Pa": {"precursor": 10, "inhibitor": 100, "co-reactant": 100}}, "surfaces": {"Ru(0001)": {"is": "bare Ru(0001)", "work_function_eV": {"r²SCAN+rVV10": 5.15}}, "TiO₂": {"is": "amorphous TiO₂ with 4.1 OH per nm²", "note": "This is one patch of 1.5 nm² of one glass, whose sites differ from each other and from other patches'. It has a hollow about 5 Å deep. In r²SCAN+rVV10 its three water molecules gain 1.35, 1.05 and 0.44 eV in turn, so the last is too weakly bound to stay even in moist air, and the second would probably desorb in a hot, dry reactor.", "slab's_band_edges_from_the_vacuum_eV": {"r²SCAN+rVV10": {"highest_filled": -7.81, "lowest_empty": -4.6}, "HSE06-D3(BJ)": {"highest_filled": -8.55, "lowest_empty": -4.15}}}}, "precursor_on_the_clean_surfaces": {"Ru(0001)": {"cell": "1.01 nm², 64 atoms before the gas, 3×3 k-points and 540 eV", "doubts": ["Some of these results are doubtful; see the notes after them."], "whole_molecule": {"held_by": "10 bonds between its C and the face's Ru, 3 bonds between its Ru and the face's Ru and 1 bond between its O and the face's Ru", "shortest_distances_Å": {"its C to the face's Ru": 2.0, "its Ru to the face's Ru": 2.66, "its O to the face's Ru": 2.19}, "its_most_stretched_bond": "Ru–C, by 61%", "bader_charge_of_the_bound_molecule_e": -1.39, "binding_energy_eV": {"r²SCAN+rVV10": -4.17, "rev-vdW-DF2": -3.54, "optB88-vdW": -3.2, "spread": "0.97 eV (23%)"}, "vibrations": "calculated", "desorption": {"log10_prefactor_per_second_at_250_C": 18.9, "log10_rate_constant_per_second": {"r²SCAN+rVV10": [-32.3, -22.5, -15.8], "rev-vdW-DF2": [-24.7, -16.3, -10.7], "optB88-vdW": [-20.7, -13.1, -8.0], "spread": [11.6, 9.4, 7.8]}}}, "fastest_reaction_by_r²SCAN+rVV10_at_250_C": {"equation": "Ru(tmm)(CO)₃ → C₇H₅O₃Ru* + H*, by C–H scission", "doubts": ["Its top is the highest structure on the lowest way through all that DFT's search calculated, and may be no true saddle.", "Some of these results are doubtful; see the notes after them."], "sort": "scission of one of its C–H bonds", "lengths_at_its_top_Å": {"C–H, parting": 1.57}, "bader_charge_of_the_gas's_atoms_at_its_end_e": -1.74, "barrier_eV": {"r²SCAN+rVV10": 0.26, "rev-vdW-DF2": 0.26, "optB88-vdW": 0.31, "spread": "0.05 eV (19%)"}, "top_eV": {"r²SCAN+rVV10": -3.91, "rev-vdW-DF2": -3.27, "optB88-vdW": -2.89, "spread": "1.02 eV (26%)"}, "reaction_energy_eV": {"r²SCAN+rVV10": -4.55, "rev-vdW-DF2": -3.88, "optB88-vdW": -3.49, "spread": "1.06 eV (23%)"}, "vibrations": "calculated", "log10_prefactor_per_second_at_250_C": 13.1, "notes_on_the_results": {"doubts": ["An approximate top stands in for its transition state, so its rate is rough."]}}, "log10_rate_of_the_fastest_reaction_per_site_per_second": {"r²SCAN+rVV10": [4.2, 4.2, 4.1], "rev-vdW-DF2": [4.2, 4.2, 4.1], "optB88-vdW": [4.2, 4.2, 4.1], "spread": [0.0, 0.0, 0.0]}, "other_reactions": [{"equation": "Ru(tmm)(CO)₃ → Ru(tmm)(CO)₂* + CO*", "doubts": ["Some of these results are doubtful; see the notes after them."], "r²SCAN+rVV10": {"reaction_energy_eV": -4.26}, "notes_on_the_results": {"doubts": ["At 250 °C its product mostly falls back.", "Its top has no imaginary vibration among the atoms that were moved, so it's very flat, or needs more of the face to move.", "Its reaction energy is that of a lower form of the product, to which no way was calculated."]}}], "notes_on_the_results": {"doubts": ["The bound molecule has a bond far longer than in the gas (Ru–C, by 61%), so it's only loosely called whole. Its binding, and the barriers that count from it, are those of a molecule that has already opened or partly come apart."]}}, "TiO₂": {"cell": "1.46 nm², 117 atoms before the gas, 1×1 k-points and 540 eV", "whole_molecule": {"held_by": "1 hydrogen bond between its O and the face's H", "shortest_distances_Å": {"its O to the face's H": 2.29}, "bader_charge_of_the_bound_molecule_e": 0.0, "binding_energy_eV": {"r²SCAN+rVV10": -0.84, "rev-vdW-DF2": -0.67, "optB88-vdW": -0.98, "HSE06-D3(BJ)": -1.03, "ωB97M-V": -0.87, "spread": "0.36 eV (43%)"}, "vibrations": "calculated", "desorption": {"log10_prefactor_per_second_at_250_C": 17.2, "log10_rate_constant_per_second": {"r²SCAN+rVV10": [8.5, 10.2, 11.3], "rev-vdW-DF2": [10.5, 11.8, 12.6], "optB88-vdW": [6.8, 8.8, 10.1], "HSE06-D3(BJ)": [6.3, 8.4, 9.8], "ωB97M-V": [8.1, 9.9, 11.0], "spread": [4.2, 3.4, 2.8]}}}, "fastest_reaction_by_r²SCAN+rVV10_at_250_C": {"equation": "O–H* + Ru(tmm)(CO)₃ → O–Ru(CO)₃(tmm·H)*", "doubts": ["Some of these results are doubtful; see the notes after them."], "sort": "addition of the face's O–H to its tmm ligand and its Ru", "lengths_at_its_top_Å": {"O–H, parting": 0.98, "H–C, forming": 2.0, "Ru–O, forming": 2.68}, "bader_charge_of_the_gas's_atoms_at_its_end_e": 0.75, "barrier_eV": {"r²SCAN+rVV10": 1.13, "rev-vdW-DF2": 1.03, "optB88-vdW": 1.08, "HSE06-D3(BJ)": 1.25, "spread": "0.22 eV (19%)"}, "top_eV": {"r²SCAN+rVV10": 0.29, "rev-vdW-DF2": 0.35, "optB88-vdW": 0.1, "HSE06-D3(BJ)": 0.22, "spread": "0.25 eV (86%)"}, "reaction_energy_eV": {"r²SCAN+rVV10": -1.5, "rev-vdW-DF2": -1.31, "optB88-vdW": -1.67, "HSE06-D3(BJ)": -1.63, "spread": "0.36 eV (24%)"}, "vibrations": "calculated", "log10_prefactor_per_second_at_250_C": 12.4, "notes_on_the_results": {"doubts": ["Its reaction energy is that of a lower form of the product, to which no way was calculated."]}}, "log10_rate_of_the_fastest_reaction_per_site_per_second": {"r²SCAN+rVV10": [-4.9, -4.1, -3.7], "rev-vdW-DF2": [-5.7, -4.8, -4.7], "optB88-vdW": [-2.6, -2.3, -2.2], "HSE06-D3(BJ)": [-4.1, -3.5, -3.1], "spread": [3.1, 2.5, 2.5]}, "other_reactions": [{"equation": "Ru(tmm)(CO)₃ → Ru(tmm)(CO)₂* + CO", "doubts": ["Some of these results are doubtful; see the notes after them."], "r²SCAN+rVV10": {"reaction_energy_with_the_by_product_in_the_gas_eV": 0.86, "the_same_with_the_product_settled_to_a_lower_form_which_the_rates_do_not_use_eV": 0.73}, "notes_on_the_results": {"doubts": ["Another proposed path, which might be lower, came to nothing in DFT."]}}]}}, "inhibitor_on_the_clean_surfaces": {"Ru(0001)": {"cell": "1.01 nm², 64 atoms before the gas, 3×3 k-points and 540 eV", "whole_molecule": {"held_by": "2 bonds between its O and the face's Ru", "shortest_distances_Å": {"its O to the face's Ru": 2.26}, "bader_charge_of_the_bound_molecule_e": -0.05, "binding_energy_eV": {"r²SCAN+rVV10": -1.86, "rev-vdW-DF2": -1.43, "optB88-vdW": -1.58, "spread": "0.43 eV (23%)"}, "vibrations": "calculated", "desorption": {"log10_prefactor_per_second_at_250_C": 20.2, "log10_rate_constant_per_second": {"r²SCAN+rVV10": [-1.2, 2.9, 5.6], "rev-vdW-DF2": [3.9, 7.0, 9.1], "optB88-vdW": [2.1, 5.6, 7.9], "spread": [5.1, 4.1, 3.5]}}}, "fastest_reaction_by_r²SCAN+rVV10_at_250_C": {"equation": "Si(nPr)(OMe)₃ → C₆H₁₅O₃Si* + H*, by C–H scission", "doubts": ["Some of these results are doubtful; see the notes after them."], "sort": "scission of one of its C–H bonds", "lengths_at_its_top_Å": {"C–H, parting": 1.5}, "bader_charge_of_the_gas's_atoms_at_its_end_e": -0.64, "barrier_eV": {"r²SCAN+rVV10": 0.45, "rev-vdW-DF2": 0.5, "optB88-vdW": 0.65, "spread": "0.20 eV (44%)"}, "top_eV": {"r²SCAN+rVV10": -1.41, "rev-vdW-DF2": -0.93, "optB88-vdW": -0.93, "spread": "0.48 eV (34%)"}, "reaction_energy_eV": {"r²SCAN+rVV10": -2.33, "rev-vdW-DF2": -1.81, "optB88-vdW": -1.79, "spread": "0.54 eV (23%)"}, "vibrations": "calculated and estimated", "log10_prefactor_per_second_at_250_C": 11.0, "notes_on_the_results": {"doubts": ["By r²SCAN+rVV10 at 250 °C its H could return within a second, so its rate holds only if that H is carried off.", "Its reaction energy is that of a lower form of the product, to which no way was calculated."]}}, "log10_rate_of_the_fastest_reaction_per_site_per_second": {"r²SCAN+rVV10": [5.3, 5.3, 5.2], "rev-vdW-DF2": [5.3, 5.1, 4.0], "optB88-vdW": [4.6, 5.0, 4.0], "spread": [0.7, 0.3, 1.2]}, "other_reactions": [{"equation": "Si(nPr)(OMe)₃ → Si(nPr)(OMe)₂* + OMe*", "doubts": ["Some of these results are doubtful; see the notes after them."], "r²SCAN+rVV10": {"reaction_energy_eV": -2.34}, "notes_on_the_results": {"doubts": ["At 250 °C its product mostly falls back.", "Its reaction energy is that of a lower form of the product, to which no way was calculated."]}}]}, "TiO₂": {"cell": "1.46 nm², 117 atoms before the gas, 1×1 k-points and 540 eV", "whole_molecule": {"held_by": "1 bond between its O and the face's Ti and 1 hydrogen bond between its O and the face's H", "shortest_distances_Å": {"its O to the face's Ti": 2.36, "its O to the face's H": 1.58}, "bader_charge_of_the_bound_molecule_e": 0.09, "binding_energy_eV": {"r²SCAN+rVV10": -1.39, "rev-vdW-DF2": -1.17, "optB88-vdW": -1.49, "HSE06-D3(BJ)": -1.49, "ωB97M-V": -1.43, "spread": "0.32 eV (23%)"}, "vibrations": "calculated", "desorption": {"log10_prefactor_per_second_at_250_C": 20.5, "log10_rate_constant_per_second": {"r²SCAN+rVV10": [5.1, 8.1, 10.0], "rev-vdW-DF2": [7.8, 10.2, 11.9], "optB88-vdW": [4.0, 7.2, 9.3], "HSE06-D3(BJ)": [4.0, 7.2, 9.3], "ωB97M-V": [4.7, 7.7, 9.7], "spread": [3.8, 3.0, 2.6]}}}, "fastest_reaction_by_r²SCAN+rVV10_at_250_C": {"equation": "O–H* + Si(nPr)(OMe)₃ → O–Si(nPr)(OMe)₂* + MeOH", "doubts": ["Some of these results are doubtful; see the notes after them."], "sort": "exchange of its OMe with the face's O–H", "lengths_at_its_top_Å": {"O–H, parting": 2.22, "Si–O, parting": 3.25, "H–O, forming": 0.97, "Si–O, forming": 1.65}, "barrier_eV": {"r²SCAN+rVV10": 0.61, "rev-vdW-DF2": 0.62, "optB88-vdW": 0.57, "HSE06-D3(BJ)": 0.58, "ωB97M-V": 0.53, "spread": "0.09 eV (15%)"}, "top_eV": {"r²SCAN+rVV10": -0.78, "rev-vdW-DF2": -0.55, "optB88-vdW": -0.92, "HSE06-D3(BJ)": -0.9, "ωB97M-V": -0.89, "spread": "0.37 eV (47%)"}, "reaction_energy_with_the_by_product_in_the_gas_eV": {"r²SCAN+rVV10": -0.36, "rev-vdW-DF2": -0.19, "optB88-vdW": -0.44, "HSE06-D3(BJ)": -0.6, "ωB97M-V": -0.47, "spread": "0.41 eV (114%)"}, "desorption_barrier_of_the_by_product_eV": {"r²SCAN+rVV10": 0.46, "rev-vdW-DF2": 0.38, "optB88-vdW": 0.5, "HSE06-D3(BJ)": 0.33, "ωB97M-V": 0.45, "spread": "0.17 eV (37%)"}, "vibrations": "calculated", "log10_prefactor_per_second_at_250_C": 12.6, "notes_on_the_results": {"doubts": ["One of its bonds parts where no saddle was located, so its saddle is that of another stage.", "Its saddle is very loose, or another motion's."]}}, "log10_rate_of_the_fastest_reaction_per_site_per_second": {"r²SCAN+rVV10": [4.4, 3.4, 2.4], "rev-vdW-DF2": [2.2, 1.2, 0.6], "optB88-vdW": [4.8, 4.6, 3.5], "HSE06-D3(BJ)": [4.9, 4.5, 3.4], "ωB97M-V": [5.1, 4.4, 3.4], "spread": [2.9, 3.4, 2.9]}, "other_reactions": [{"equation": "Si(nPr)(OMe)₃ → Si(nPr)(OMe)₂* + OMe*", "doubts": ["Some of these results are doubtful; see the notes after them."], "r²SCAN+rVV10": {"reaction_energy_eV": -1.61}, "notes_on_the_results": {"doubts": ["At 250 °C its product mostly falls back.", "Its saddle is DFT's version of a proposed path's top, and wasn't joined to the reactants and the product, so a higher one may lie on the way."]}}]}}, "inhibitor_layers": {"Ru(0001)": {"form": "a layer of SiC₆H₁₅O₃ from Si(nPr)(OMe)₃, held by C–Ru and O–Ru bonds (Si(nPr)(OMe)₃ → SiC₆H₁₅O₃* + ½ H₂)", "molecules_in_the_cell": 3, "molecules_per_nm2": 1.9, "height_Å": 6.3, "bonds_to_the_face": {"C–Ru": {"for_each_molecule": 1.0, "mean_Å": 2.18}, "O–Ru": {"for_each_molecule": 2.0, "mean_Å": 2.29}}, "share_of_the_face_hidden_from_above": 0.91, "widest_opening_from_above_Å": 1.5, "widest_opening_with_one_missing_Å": 5.5, "energy_of_adding_the_first_eV": {"r²SCAN+rVV10": -1.76, "rev-vdW-DF2": -1.34, "optB88-vdW": -1.39, "spread": "0.42 eV (24%)"}, "loss_by_heat": {"equation": "C₆H₁₅O₃Si* → C₆H₁₄O₃Si + H*", "doubts": ["Some of these results are doubtful; see the notes after them."], "top_eV": {"r²SCAN+rVV10": 0.68, "rev-vdW-DF2": 0.66, "optB88-vdW": 0.75, "spread": "0.09 eV (13%)"}, "note": "In r²SCAN+rVV10 its top is crossed far faster than this, and the rate is set by the escape of what leaves.", "reaction_energy_with_the_by_product_adsorbed_eV": {"r²SCAN+rVV10": -0.1, "rev-vdW-DF2": -0.06, "optB88-vdW": 0.03, "spread": "0.13 eV (130%)"}, "reaction_energy_with_the_by_product_in_the_gas_eV": {"r²SCAN+rVV10": 2.07, "rev-vdW-DF2": 1.68, "optB88-vdW": 1.92, "spread": "0.39 eV (19%)"}, "vibrations": "calculated", "log10_rate_per_molecule_per_second": {"r²SCAN+rVV10": [-3.8, 1.1, 4.4], "rev-vdW-DF2": [1.3, 5.2, 7.8], "optB88-vdW": [-0.5, 3.7, 6.5], "spread": [5.1, 4.1, 3.4]}, "notes_on_the_results": {"doubts": ["The layer is crowded, in that its weakest molecule gains 0.7 eV less than a lone one in r²SCAN+rVV10. Any one molecule's loss can relieve that, so a fast loss may only thin the layer.", "Its molecules also rest on the face by a fully bonded N, O or S. Scissions at that atom weren't searched, so the layer may go far sooner than this."]}}}, "TiO₂": {"form": "a layer of SiC₅H₁₃O₂ from Si(nPr)(OMe)₃, held by Si–O and O–Ti bonds, in place of some of the face's H (Si(nPr)(OMe)₃ + H* → SiC₅H₁₃O₂* + CH₄O)", "molecules_in_the_cell": 3, "molecules_per_nm2": 2.0, "height_Å": 4.0, "bonds_to_the_face": {"Si–O": {"for_each_molecule": 1.0, "mean_Å": 1.63}, "O–Ti": {"for_each_molecule": 0.3, "mean_Å": 2.22}}, "share_of_the_face_hidden_from_above": 0.84, "widest_opening_from_above_Å": 2.9, "widest_opening_with_one_missing_Å": 5.1, "face's_protons_left_in_the_cell": {"O–H": 3}, "energy_of_adding_the_first_eV": {"r²SCAN+rVV10": -1.25, "rev-vdW-DF2": -1.06, "optB88-vdW": -1.29, "HSE06-D3(BJ)": -1.37, "ωB97M-V": -1.32, "spread": "0.31 eV (25%)"}, "loss_by_heat": {"equation": "C₅H₁₃O₂Si* + H* → C₃H₈ + C₂H₆O₂Si*", "doubts": ["Some of these results are doubtful; see the notes after them."], "top_eV": {"r²SCAN+rVV10": 1.93, "rev-vdW-DF2": 1.88, "optB88-vdW": 2.09, "HSE06-D3(BJ)": 2.08, "ωB97M-V": 2.23, "spread": "0.35 eV (18%)"}, "reaction_energy_with_the_by_product_in_the_gas_eV": {"r²SCAN+rVV10": 0.2, "rev-vdW-DF2": 0.13, "optB88-vdW": 0.4, "HSE06-D3(BJ)": 0.34, "ωB97M-V": 0.42, "spread": "0.29 eV (145%)"}, "vibrations": "calculated", "log10_rate_per_molecule_per_second": {"r²SCAN+rVV10": [-8.1, -4.0, -1.2], "rev-vdW-DF2": [-7.5, -3.5, -0.8], "optB88-vdW": [-10.0, -5.6, -2.5], "HSE06-D3(BJ)": [-9.8, -5.4, -2.4], "ωB97M-V": [-11.7, -6.9, -3.6], "spread": [4.2, 3.4, 2.8]}, "notes_on_the_results": {"doubts": ["A stretch of its way has no located saddle, and a higher one may lie there.", "The layer is crowded, in that its weakest molecule gains 0.6 eV less than a lone one in r²SCAN+rVV10. Any one molecule's loss can relieve that, so a fast loss may only thin the layer."]}}, "loss_by_H₂": {"equation": "C₅H₁₃O₃Si* + H₂ → C₅H₁₄O₃Si + H*", "doubts": ["Some of these results are doubtful; see the notes after them."], "top_eV": {"r²SCAN+rVV10": 1.79, "rev-vdW-DF2": 1.78, "optB88-vdW": 1.81, "HSE06-D3(BJ)": 1.7, "ωB97M-V": 1.82, "spread": "0.12 eV (7%)"}, "reaction_energy_with_the_by_product_in_the_gas_eV": {"r²SCAN+rVV10": 2.79, "rev-vdW-DF2": 2.53, "optB88-vdW": 2.9, "HSE06-D3(BJ)": 2.62, "ωB97M-V": 2.71, "spread": "0.37 eV (13%)"}, "vibrations": "calculated and estimated", "log10_rate_per_molecule_per_second": {"r²SCAN+rVV10": [-21.7, -15.6, -12.2], "rev-vdW-DF2": [-19.4, -15.0, -12.1], "optB88-vdW": [-22.9, -16.5, -12.6], "HSE06-D3(BJ)": [-19.6, -14.4, -11.5], "ωB97M-V": [-20.7, -15.4, -12.4], "spread": [3.5, 2.1, 1.1]}, "notes_on_the_results": {"doubts": ["The layer is crowded, in that its weakest molecule gains 0.6 eV less than a lone one in r²SCAN+rVV10. Any one molecule's loss can relieve that, so a fast loss may only thin the layer."]}}}}, "precursor_on_a_full_layer": {"Ru(0001)": {"note": "These take the layer as given, though r²SCAN+rVV10 doesn't show it to stay at 250 or 350 °C.", "cell": "1.57 nm², with 175 atoms in the slab and its layer, 2×2 k-points and a cutoff of 540 eV", "whole_molecule": {"held_by": "no bond or hydrogen bond, going by distances", "shortest_distances_Å": {"its O to an inhibitor's H": 2.47}, "height_of_its_Ru_above_the_undisturbed_layer's_highest_heavy_atom_Å": 1.6, "bader_charge_of_the_bound_molecule_e": -0.02, "binding_energy_eV": {"r²SCAN+rVV10": -0.55, "rev-vdW-DF2": -0.41, "optB88-vdW": -0.65, "spread": "0.24 eV (44%)"}, "vibrations": "estimated", "desorption": {"log10_rate_constant_per_second": {"r²SCAN+rVV10": [12.3, "at once", "at once"], "rev-vdW-DF2": ["at once", "at once", "at once"], "optB88-vdW": [11.1, 12.4, "at once"]}}}, "fastest_reaction_by_r²SCAN+rVV10_at_250_C": {"equation": "Ru(tmm)(CO)₃ → C₇H₅O₃Ru* + H*, by C–H scission", "doubts": ["Some of these results are doubtful; see the notes after them."], "sort": "scission of one of its C–H bonds", "lengths_at_its_top_Å": {"C–H, parting": 1.68}, "barrier_eV": {"r²SCAN+rVV10": 0.69, "rev-vdW-DF2": 0.84, "optB88-vdW": 0.92, "spread": "0.23 eV (33%)"}, "top_eV": {"r²SCAN+rVV10": 0.14, "rev-vdW-DF2": 0.43, "optB88-vdW": 0.27, "spread": "0.29 eV (207%)"}, "vibrations": "estimated", "log10_prefactor_per_second_at_250_C": 11.7, "notes_on_the_results": {"doubts": ["By r²SCAN+rVV10 at 250 °C its H could return within a second, so its rate holds only if that H is carried off.", "Its saddle wasn't followed down to the reactants and the products.", "The search moved inhibitors by up to 2.9 Å across the face, and the energies include that. No barrier to those moves was calculated, so the layer may block more than this shows."]}}, "log10_rate_of_the_fastest_reaction_per_site_per_second": {"r²SCAN+rVV10": [-2.0, -2.0, -2.0], "rev-vdW-DF2": [-5.4, -4.8, -4.3], "optB88-vdW": [-3.6, -3.3, -3.0], "spread": [3.4, 2.8, 2.3]}, "other_reactions": [{"equation": "[C₆H₁₅O₃Si]* + Ru(tmm)(CO)₃ → [C₆H₁₅O₃Si]Ru(tmm)(CO)₂* + CO, where the inhibitor's group is in square brackets", "doubts": ["Some of these results are doubtful; see the notes after them."], "r²SCAN+rVV10": {"top_eV": 1.41, "reaction_energy_with_the_by_product_in_the_gas_eV": 1.16}, "notes_on_the_results": {"doubts": ["Its saddle wasn't followed down to the reactants and the products."]}}]}, "TiO₂": {"cell": "1.46 nm², with 177 atoms in the slab and its layer, 1×1 k-points and a cutoff of 540 eV", "whole_molecule": {"held_by": "no bond or hydrogen bond, going by distances", "shortest_distances_Å": {"its H to an inhibitor's O": 2.47}, "height_of_its_Ru_above_the_undisturbed_layer's_highest_heavy_atom_Å": 0.1, "bader_charge_of_the_bound_molecule_e": 0.0, "binding_energy_eV": {"r²SCAN+rVV10": -0.66, "rev-vdW-DF2": -0.59, "optB88-vdW": -0.87, "HSE06-D3(BJ)": -0.7, "ωB97M-V": -0.72, "spread": "0.28 eV (42%)"}, "vibrations": "estimated", "desorption": {"log10_prefactor_per_second_at_250_C": 17.6, "log10_rate_constant_per_second": {"r²SCAN+rVV10": [11.0, 12.3, "at once"], "rev-vdW-DF2": [11.9, 13.0, "at once"], "optB88-vdW": [8.5, 10.2, 11.4], "HSE06-D3(BJ)": [10.5, 11.9, 12.8], "ωB97M-V": [10.3, 11.7, 12.6], "spread": [3.4, 2.8, null]}}}, "fastest_reaction_by_r²SCAN+rVV10_at_250_C": {"equation": "[C₅H₁₃O₂Si]* + Ru(tmm)(CO)₃ → [C₅H₁₃O₂Si]Ru(tmm)(CO)₂* + CO, where the inhibitor's group is in square brackets", "doubts": ["Some of these results are doubtful; see the notes after them."], "sort": "an attack at a lone pair of the inhibitor's O", "lengths_at_its_top_Å": {"Ru–C, parting": 2.7, "Ru–O, forming": 2.73}, "barrier_eV": {"r²SCAN+rVV10": 1.71, "rev-vdW-DF2": 1.71, "optB88-vdW": 1.62, "HSE06-D3(BJ)": 1.77, "ωB97M-V": 1.59, "spread": "0.18 eV (11%)"}, "top_eV": {"r²SCAN+rVV10": 1.05, "rev-vdW-DF2": 1.13, "optB88-vdW": 0.75, "HSE06-D3(BJ)": 1.07, "ωB97M-V": 0.87, "spread": "0.38 eV (36%)"}, "reaction_energy_with_the_by_product_in_the_gas_eV": {"r²SCAN+rVV10": 0.94, "rev-vdW-DF2": 1.03, "optB88-vdW": 0.71, "HSE06-D3(BJ)": 0.92, "ωB97M-V": 0.6, "spread": "0.43 eV (46%)"}, "desorption_barrier_of_the_by_product_eV": {"r²SCAN+rVV10": 0.2, "rev-vdW-DF2": 0.18, "optB88-vdW": 0.26, "HSE06-D3(BJ)": 0.21, "ωB97M-V": 0.21, "spread": "0.08 eV (40%)"}, "vibrations": "estimated", "log10_prefactor_per_second_at_250_C": 13.0, "notes_on_the_results": {"doubts": ["Its saddle wasn't followed down to the reactants and the products."]}}, "log10_rate_of_the_fastest_reaction_per_site_per_second": {"r²SCAN+rVV10": [-13.9, -11.3, -9.6], "rev-vdW-DF2": [-14.7, -12.1, -10.2], "optB88-vdW": [-10.2, -8.4, -7.1], "HSE06-D3(BJ)": [-14.1, -11.5, -9.8], "ωB97M-V": [-11.7, -9.6, -8.1], "spread": [4.5, 3.7, 3.1]}, "other_reactions": [{"equation": "O–H* + Ru(tmm)(CO)₃ → O–Ru(CO)₃(tmm·H)*", "doubts": ["Some of these results are doubtful; see the notes after them."], "notes_on_the_results": {"doubts": ["Other bonds changed too, or an inhibitor was pushed up, and the energies include that."]}}, {"equation": "Ru(tmm)(CO)₃ → Ru(tmm)(CO)₂* + CO", "r²SCAN+rVV10": {"top_eV": 1.29, "reaction_energy_with_the_by_product_in_the_gas_eV": 1.03}}]}}, "precursor_on_a_layer_with_one_molecule_missing": {"Ru(0001)": {"note": "These take the layer as given, though r²SCAN+rVV10 doesn't show it to stay at 250 or 350 °C.", "cell": "1.57 nm², with 150 atoms in the slab and its layer, 2×2 k-points and a cutoff of 540 eV", "not_searched": ["No further reaction was searched, since in the learned potential the precursor reacts freely with the face itself."], "whole_molecule": {"held_by": "bonding of its C to the face's Ru", "shortest_distances_Å": {"its C to the face's Ru": 2.32}, "height_of_its_Ru_above_the_undisturbed_layer's_highest_heavy_atom_Å": -1.1, "bader_charge_of_the_bound_molecule_e": -0.32, "binding_energy_eV": {"r²SCAN+rVV10": -1.09, "rev-vdW-DF2": -0.81, "optB88-vdW": -0.91, "spread": "0.28 eV (26%)"}, "vibrations": "estimated", "desorption": {"log10_prefactor_per_second_at_250_C": 17.6, "log10_rate_constant_per_second": {"r²SCAN+rVV10": [4.9, 7.3, 9.0], "rev-vdW-DF2": [8.1, 10.0, 11.2], "optB88-vdW": [6.9, 9.0, 10.4], "spread": [3.2, 2.7, 2.2]}}}, "fastest_reaction_by_r²SCAN+rVV10_at_250_C": {"equation": "Ru(tmm)(CO)₃ → Ru(tmm)(CO)₂* + CO*", "doubts": ["Some of these results are doubtful; see the notes after them."], "sort": "scission of its Ru–CO bond", "lengths_at_its_top_Å": {"Ru–C, parting": 2.12}, "barrier_eV": "Its top lies below the bound state that is given.", "top_eV": {"r²SCAN+rVV10": -4.03, "rev-vdW-DF2": -3.37, "optB88-vdW": -3.31, "spread": "0.72 eV (18%)"}, "vibrations": "estimated", "notes_on_the_results": {"doubts": ["Other bonds changed too, or an inhibitor was pushed up, and the energies include that."]}}, "log10_rate_of_the_fastest_reaction_per_site_per_second": {"r²SCAN+rVV10": [4.2, 4.2, 4.1], "rev-vdW-DF2": [4.2, 4.2, 4.1], "optB88-vdW": [4.2, 4.2, 4.1], "spread": [0.0, 0.0, 0.0]}, "other_reactions": [{"equation": "Ru(tmm)(CO)₃ → its products* (Ru–C parted)", "doubts": ["Some of these results are doubtful; see the notes after them."], "notes_on_the_results": {"doubts": ["No barrier was found.", "That nothing hinders its way from the gas is the learned potential's finding alone."]}}]}, "TiO₂": {"cell": "1.46 nm², with 157 atoms in the slab and its layer, 1×1 k-points and a cutoff of 540 eV", "whole_molecule": {"held_by": "no bond or hydrogen bond, going by distances", "shortest_distances_Å": {"its O to the face's Ti": 3.49}, "height_of_its_Ru_above_the_undisturbed_layer's_highest_heavy_atom_Å": 0.1, "bader_charge_of_the_bound_molecule_e": -0.02, "binding_energy_eV": {"r²SCAN+rVV10": -0.82, "rev-vdW-DF2": -0.68, "optB88-vdW": -1.03, "HSE06-D3(BJ)": -0.92, "spread": "0.35 eV (43%)"}, "vibrations": "estimated", "desorption": {"log10_prefactor_per_second_at_250_C": 17.6, "log10_rate_constant_per_second": {"r²SCAN+rVV10": [9.2, 10.8, 11.9], "rev-vdW-DF2": [10.8, 12.1, 13.0], "optB88-vdW": [6.6, 8.7, 10.1], "HSE06-D3(BJ)": [7.9, 9.8, 11.0], "spread": [4.2, 3.4, 2.9]}}}, "fastest_reaction_by_r²SCAN+rVV10_at_250_C": {"equation": "O–H* + Ru(tmm)(CO)₃ → O–Ru(CO)₃(tmm·H)*", "doubts": ["Some of these results are doubtful; see the notes after them."], "sort": "addition of the face's O–H to its tmm ligand and its Ru", "lengths_at_its_top_Å": {"O–H, parting": 0.98, "H–C, forming": 2.06, "Ru–O, forming": 2.7}, "barrier_eV": {"r²SCAN+rVV10": 1.23, "rev-vdW-DF2": 1.22, "optB88-vdW": 1.24, "HSE06-D3(BJ)": 1.38, "spread": "0.16 eV (13%)"}, "top_eV": {"r²SCAN+rVV10": 0.41, "rev-vdW-DF2": 0.54, "optB88-vdW": 0.21, "HSE06-D3(BJ)": 0.46, "spread": "0.33 eV (80%)"}, "vibrations": "calculated and estimated", "log10_prefactor_per_second_at_250_C": 12.5, "notes_on_the_results": {"doubts": ["By r²SCAN+rVV10 at 250 °C its product mostly falls back, so its rate rests on the assumed further step, and would be higher if that is quicker."]}}, "log10_rate_of_the_fastest_reaction_per_site_per_second": {"r²SCAN+rVV10": [-6.7, -7.5, -8.5], "rev-vdW-DF2": [-8.3, -9.0, -9.7], "optB88-vdW": [-4.2, -5.1, -6.5], "HSE06-D3(BJ)": [-7.2, -7.6, -8.6], "spread": [4.1, 3.9, 3.2]}, "other_reactions": [{"equation": "Ru(tmm)(CO)₃ → Ru(tmm)(CO)₂* + CO", "doubts": ["Some of these results are doubtful; see the notes after them."], "r²SCAN+rVV10": {"reaction_energy_with_the_by_product_in_the_gas_eV": 1.09}, "notes_on_the_results": {"doubts": ["Its saddle wasn't followed down to the reactants and the products."]}}, {"equation": "[C₅H₁₃O₂Si]* + Ru(tmm)(CO)₃ → [C₅H₁₃O₂Si]Ru(tmm)(CO)₂* + CO, where the inhibitor's group is in square brackets", "r²SCAN+rVV10": {"top_eV": 1.34, "reaction_energy_with_the_by_product_in_the_gas_eV": 0.99}}]}}, "comparison": {"about": "These are calculated steps on ideal slabs, and no forecast of whether or where a film grows, even where the methods agree. A rule that we built on such steps called 22 of 50 published cases of selective deposition rightly (44%), where always saying “no selectivity” gets 25. What follows comes from the same states as the rates above. The precursor's uptake is how often an empty site gains it for at least a second. Where the bound molecule stays that long, every collision is assumed to count, less any that a calculated saddle before that state turns back. Otherwise it's the collisions times the chance of its likeliest reaction that leaves its central atom there. It has a range where a product can fall back or carry that atom off, or where the whole molecule, if it ignored its neighbours, would fill most sites but leaves within a second, as the further step that uses that state up takes a second or no time. Where r²SCAN+rVV10 has a by-product leave within that second, its calculated exit is the further step, and gives no range. By our own criterion the inhibitor stays where a lone molecule takes the layer's form within 100 s at 100 Pa, and then can't return to the gas within a second. A form that loses an H to a metal, or an acidic one to a bare metallic nitride's N or a metal's adsorbed O (whose hop to the metal is assumed), stays instead unless it's over 0.2 eV uphill in free energy, with that H adsorbed or gone as H₂ at 0.1 Pa, and always where we lack the H's energy. The layer is then taken to be complete, unless heat removes one of its molecules, or takes one over the top of a scission on a metal (other than a β hydrogen's), within a second, which may only thin it, and the precursor then has no rate. Nor has it where a form that wouldn't last crosses such a top, or loses one of two fragments other than H, sooner than it returns to the gas. Otherwise, where no form stays the surface is taken to be clean, though a few molecules may still break there, and where only another form does, whose layer wasn't calculated, the precursor has no rate. A layer is full by our own cut-off on what a further molecule gains, and a missing molecule's site is as it was before the inhibitor came. Further bonds, cross-links and reactions of a molecule's leftover ligands are left out, and only a few sorts of loss were searched. A form that has given off a by-product is assumed not to return, though on a hydroxylated oxide it might, by taking a neighbouring OH's proton.", "the_inhibitor's_fate": {"Ru(0001)": {"note": "These leave out a possible way of decomposing, which wasn't searched.", "r²SCAN+rVV10": ["stays but loses a further H", "thins or decomposes", "thins or decomposes"], "rev-vdW-DF2": ["thins or decomposes", "thins or decomposes", "thins or decomposes"], "optB88-vdW": ["stays but loses a further H", "thins or decomposes", "thins or decomposes"]}, "TiO₂": {"r²SCAN+rVV10": ["stays", "stays", "stays"], "rev-vdW-DF2": ["stays", "stays", "thins or decomposes"], "optB88-vdW": ["stays", "stays", "stays"], "HSE06-D3(BJ)": ["stays", "stays", "stays"], "ωB97M-V": ["stays", "stays", "stays"]}}, "log10_of_the_precursor's_uptake_on_Ru(0001)_over_that_on_TiO₂": {"without the inhibitor": {"r²SCAN+rVV10": [9.1, 8.3, 7.8], "rev-vdW-DF2": [9.9, 8.9, 8.8], "optB88-vdW": [6.9, 6.5, 6.3], "spread": [3.0, 2.4, 2.5]}}, "at_250_C": {"the inhibitor": "By r²SCAN+rVV10, on Ru(0001) the inhibitor thins or decomposes, and on TiO₂ it stays. On Ru(0001) heat removes a better-held molecule of the layer in about 10^-1 s (C₆H₁₅O₃Si* → C₆H₁₄O₃Si + H*, +2.1 eV), which may only thin it, as it's crowded. What that leaves can differ from the calculated gap. On TiO₂ each of its molecules keeps a reactive group on its Si, whose further reactions are left out.", "without the inhibitor": "By r²SCAN+rVV10, on Ru(0001) the precursor binds by 4.2 eV and stays, and is assumed to be taken up at every collision, which is an upper limit, as any barrier on its way in is left out. On Ru(0001) its bound state already has a bond far longer than in the gas, and so is partly reacted. On TiO₂ the precursor is taken up by reacting (O–H* + Ru(tmm)(CO)₃ → O–Ru(CO)₃(tmm·H)*), at about 10^-4 s⁻¹. Its calculated uptake is at least tenfold faster on Ru(0001) by all 3 methods."}}, "run_times": {"about": "Measured hours of all the calculations that this pair draws on, most of which other records share. A card is a GPU.", "programs": ["dft", "dft", "PET-MAD-S 1.6.0", "dft-python", "simple-dftd3 1.7"], "r²SCAN+rVV10": {"core_hours": 2527.82, "card_hours": 1.62}, "rev-vdW-DF2": {"core_hours": 275.71}, "optB88-vdW": {"core_hours": 332.51}, "HSE06-D3(BJ)": {"core_hours": 192.66, "card_hours": 0.16}, "ωB97M-V": {"core_hours": 805.21, "card_hours": 0.27}, "searches, and other runs": {"core_hours": 945.95, "card_hours": 0.4}}}